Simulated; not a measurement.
{"formula": "Cs2Mn(SO4)2·6H2O", "space_group": "P2_1/c", "property": "lattice thermal conductivity", "of": {"temperature_K": 600}, "method": {"name": "the phonons' Boltzmann equation with three-phonon, four-phonon and isotope scattering but none by spins, and wave-like tunnelling between branches, on forces from r²SCAN+U", "program": "The DFT code, phono3py 4.13 and FourPhonon 1.3, with our own scripts for the force constants", "known_error": "In our tests near 300 K, some in PBEsol, crystals that were too anharmonic for this method or had imaginary modes came out at 0.3 to 4 times the measured value."}, "notes": ["The forces are those of the ferromagnetic state that was calculated, at 0 K. Heat that the spins carry is left out, and so is their scattering of phonons. That scattering would lower the lattice's part, above all where the spins are disordered. In our test at 300 K, MnF₂, MnO and MnTe, and NiO and Fe₂O₃ with a U, came out at 0.7 to 1.4 times their measured conductivities, but Cr₂O₃ at 3.4 times.", "Wavevectors q are in the reciprocal axes of the conventional cell.", "The remaining notes are on the crystal's structure and ground state.", "In our tests on oxides of divalent Mn or Ni, the gap in r²SCAN with a U was mostly too narrow, by up to 1.8 eV.", "r²SCAN+U can choose the wrong magnetic order, or give one to a crystal that really has none."], "caution": "Some of these results are doubtful; see the notes after them.", "structure": {"cell": {"a": 6.389, "b": 12.954, "c": 9.385, "beta": 107.09}, "sites": [["Cs", "4e", 0.3546, 0.1439, 0.6327], ["Mn", "2a", 0, 0, 0], ["H", "4e", 0.025, 0.6869, 0.6576], ["H", "4e", 0.0796, 0.6012, 0.7814], ["H", "4e", 0.0897, 0.1314, 0.2425], ["H", "4e", 0.3209, 0.1026, 0.2188], ["H", "4e", 0.3182, 0.6439, 0.5206], ["H", "4e", 0.3444, 0.5659, 0.4015], ["S", "4e", 0.2615, 0.6442, 0.1023], ["O", "4e", 0.0008, 0.1139, 0.8237], ["O", "4e", 0.0614, 0.681, 0.1374], ["O", "4e", 0.1647, 0.1148, 0.1682], ["O", "4e", 0.2012, 0.5783, 0.968], ["O", "4e", 0.3041, 0.5702, 0.4944], ["O", "4e", 0.3983, 0.5825, 0.2299], ["O", "4e", 0.3917, 0.7339, 0.0797]], "relaxed_in": "r²SCAN+U (U = 1.7 eV on Mn)", "starting_structure": "a measured one from the Crystallography Open Database"}, "values": {"conductivity_W_per_m_K": null}, "ground_state": {"method": "r²SCAN+U", "program": "dft", "energy_above_hull_meV_per_atom": 0, "magnetic_order": "ferromagnetic", "kind_of_order_is_decided_in_this_method": false}, "notes_on_the_results": {"notes": ["The conductivity isn't settled, since at 600 K the calculated widths of its phonons are on average 46.5% of their frequencies, counting none as over 100%, and we trust this perturbation theory only up to 8%. Without four-phonon scattering, whose calculated rates are unsure once they are so high, the mean width would be 10.4%. The fitted force constants give no imaginary phonon.", "The solution itself came to 1.92 W/(m K), as a mean over directions. That and the figures below may be far off, and count as no values. In our tests, crystals that were too anharmonic mostly came out at 0.4 to 0.9 times their measured conductivities, but CuI at 4 times. The force constants were fitted to the forces in 70 randomly displaced supercells, with Born charges found by perturbation theory with PBEsol+U, on the crystal as relaxed in that, with a U of 3.9 eV on Mn.", "By direction, the solution came to 1.68 W/(m K) along a, 2.01 along b and 2.11 along c, and its principal values are 1.63, 2.01 and 2.11. The lowest lies 2° from the normal to b and c.", "The heat capacity is 2.52 MJ/(m³ K). In displacements as large as classical thermal motion's, the cubic forces are 25% of the harmonic ones. The strongest bonds set that figure, which says little of a loosely held atom. Over all the modes, most of which carry little heat, the phonons' widths are on average 46.5% of their frequencies, and would be 10.4% without four-phonon scattering. Four-phonon collisions make 58% of the scattering of those that carry the heat.", "Half of the heat is carried by phonons below 28 cm⁻¹, and nine tenths below 169, in a spectrum that reaches 3511 and whose widest gap runs from 1679 to 3341. Half is carried by free paths of over 1.7 nm, in modes that hold 0.39% of the heat capacity. Half is carried by phonons that are faster than 1.4 km/s, and half by those that live longer than 1.0 ps. These medians follow whichever modes still carry the heat, so more scattering can raise them.", "By frequency, in steps of 50 cm⁻¹ from zero, the shares of the heat are 77, 8, 3, 4, 2, 1 and 1%, with 4% above 350. By branch, counted from the lowest at each wavevector, the first 6 carry 23, 28, 6, 7, 8 and 1%, and the other 180 together 26%.", "These are the 8 modes with the largest shares of the heat on this mesh of 75 wavevectors, each with its number of equivalent wavevectors, its frequency, speed and lifetime, and their joint share: branch 2 at q = (0, 0, 1/5), ×2, 16 cm⁻¹, 2.1 km/s, 6.5 ps, 9.1%; branch 2 at q = (0, 1/3, 0), ×2, 14 cm⁻¹, 1.6 km/s, 5.4 ps, 6.1%; branch 5 at q = (0, 1/3, 0), ×2, 33 cm⁻¹, 3.2 km/s, 1.0 ps, 4.7%; branch 1 at q = (0, 0, 1/5), ×2, 11 cm⁻¹, 1.4 km/s, 6.8 ps, 4.3%; branch 1 at q = (0, 1/3, 0), ×2, 10 cm⁻¹, 1.3 km/s, 5.4 ps, 4.3%; branch 2 at q = (1/5, 0, −1/5), ×2, 21 cm⁻¹, 1.7 km/s, 2.8 ps, 3.8%; branch 1 at q = (0, 1/3, 1/5), ×4, 18 cm⁻¹, 1.7 km/s, 1.9 ps, 3.6%; branch 4 at q = (1/5, 0, 0), ×2, 36 cm⁻¹, 2.4 km/s, 0.93 ps, 2.7%. The modes nearest Γ also stand for the longer waves that the mesh misses, so their shares, and those of the lowest frequencies, depend on the mesh. The four-phonon rates are sampled at random, so the lifetime and share of a mode that is scattered mostly that way can be far off.", "It would be 7% higher without four-phonon scattering, the same with one isotope of each element, and the same by relaxation times. Tunnelling between modes gives 97% of it, or 1.9 W/(m K), which is left out of the shares of the heat above. In grains of 100 nm, whose walls scatter every phonon, it is 1.91 W/(m K), or 99% as much. That includes 1.9 W/(m K) of tunnelling, which was calculated again with the walls' scattering added to the modes' widths. Of the heat in those grains, tunnelling aside, half is carried below 28 cm⁻¹ and nine tenths below 171, and the lowest three branches carry 56%. With tunnelling, the conductivity within such a grain is 1.68 W/(m K) along a, 2.00 along b and 2.11 along c. Tunnelling isn't calculated again for the mean values without four-phonon scattering and with one isotope of each element, but is held at 1.9 W/(m K).", "By the fitted force constants, the lowest optical mode at Γ is 30 cm⁻¹, moving the atoms mostly along a, with 46% of its kinetic energy on Cs, 34% on O and 10% on S; and the lowest mode of the waves that double the cell, at q = (0, 1/2, 0), is 16 cm⁻¹, moving the atoms mostly along a, with 45% of its kinetic energy on Cs and 35% on O. Under 40 cm⁻¹ the fit can be off by tens of cm⁻¹, and can hide a weak instability. A mode can be low because its atoms are heavy, so these shares needn't show which atom is held most loosely.", "At 600 K its phonons are strongly damped. Heat then also shifts their frequencies, which is left out, and can change the value by a third or more. The widths and the four-phonon share may be too high, and the conductivity too low, since the crystal has stiff bonds, with phonons up to 3511 cm⁻¹, and where such bonds swing, as in a molecular ion, this method can overstate four-phonon scattering. Hydrogen's zero-point motion is large, and its effect on the force constants is left out. In our test, r²SCAN gave LiH 1.5 times its measured conductivity, and NaH 3 times a pressed pellet's.", "A separate calculation of its harmonic spectrum, by frozen waves, found no imaginary mode at its own wavevectors.", "The remaining notes are on the crystal's structure and ground state.", "The magnetic order is undecided, since the lowest states are too close to rank with confidence.", "The gap depends on the order: in r²SCAN+U and on the same k-points, another state, with opposed spins and no net moment, has a gap that is 0.07 eV wider."]}, "run_times": {"this_property": ["Drawing of randomly displaced supercells: 16 s on 4 vCPUs (Intel Xeon).", "r²SCAN+U single point, 74 runs (spin-polarised): from 19 s (186 atoms, 2 k-points) to 4.2 min (310 atoms, 4 k-points) on 16 vCPUs, summing to 69 min.", "PBEsol+U single point, 2 runs (62 atoms, spin-polarised): 25 s (12 k-points) and 43 s (48 k-points) on 16 vCPUs (Intel Xeon).", "PBEsol+U relaxation (62 atoms, 12 k-points, spin-polarised, 7 steps): 42 s on 16 vCPUs (Intel Xeon).", "PBEsol+U single point with band energies, 2 runs (62 atoms, 48 k-points, spin-polarised): 65 s (bands at 20 k-points) and 2.7 min (bands at 69 k-points) on 16 vCPUs (Intel Xeon).", "PBEsol+U DFPT permittivity and Born charges with their ground state (62 atoms, 12 k-points, further k-points of its own for the field's response, spin-polarised): 2.7 min on 16 vCPUs (Intel Xeon).", "phono3py and FourPhonon, phonon Boltzmann transport with three-phonon scattering and randomly sampled four-phonon processes, after a fit of force constants to given forces (62 atoms, 75 three-phonon q-points): 32 min on 32 vCPUs (Intel Xeon).", "Together these used 38 vCPU-hours."]}}